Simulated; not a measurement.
{"material": "amorphous Hf₄₀Si₃₄Al₂₆ oxide", "nominal_atomic_percent": {"Al": 9.06, "Hf": 13.94, "O": 65.16, "Si": 11.85}, "how_its_cells_were_made": "The learned potential PET-MAD-S 1.6 cooled 6 melts of about 100 atoms (starting temperature 3900 to 4400 K) at 85 to 98 K/ps, with its pressure corrected to DFT's, to 45% of their starting temperature, and then to 300 K in a few ps. VASP, in r²SCAN+rVV10 without spin, then relaxed each glass's atoms and volume at 0 K. Springs kept the hot anions from pairing. So fast a quench leaves more disorder than a real glass has, and the composition may really crystallise or unmix.", "cell": "Number 2 of 6. One cell's values scatter about the glass's.", "atoms_in_the_cell": {"Al": 8, "Hf": 14, "O": 64, "Si": 12}, "structure": {"method": "A learned potential's quench, last relaxed in r²SCAN+rVV10 by our DFT code.", "cubic_cell_side_angstrom": 10.705, "positions_angstrom": {"Al": [[6.87, 2.71, 6.17], [6.64, 9.04, 5.4], [7.69, 4.48, 4.15], [3.5, 7.25, 2.19], [0.65, 4.96, 5.21], [4.47, 1.77, 8.09], [5.48, 9.42, 8.01], [10.2, 5.26, 2.56]], "Hf": [[7.46, 10.04, 10.19], [8.94, 10.53, 7.17], [10.24, 2.58, 6.67], [5.26, 6.86, 9.78], [2.28, 3.91, 2.45], [2.88, 10.65, 2.61], [10.37, 5.44, 8.13], [2.89, 7.05, 7.02], [3.61, 9.9, 10.29], [0.11, 1.43, 3.78], [1.9, 6.39, 10.35], [5.41, 2.12, 0.98], [7.45, 0.91, 3.77], [7.76, 2.5, 9.06]], "O": [[2.32, 5.71, 5.55], [9.18, 1.07, 2.83], [2.2, 0.09, 9.21], [0.74, 4.15, 6.92], [0.78, 2.13, 10.38], [10.51, 6.38, 6.22], [2.14, 8.26, 2.89], [6.72, 7.37, 5.84], [6.23, 1.97, 2.66], [1.58, 6.47, 8.31], [5.76, 3.78, 10.38], [3.6, 4.11, 3.93], [4.05, 0.64, 0.98], [6.02, 2.64, 7.77], [4.42, 8.94, 2.01], [0.09, 1.16, 8.01], [1.94, 9.89, 0.89], [6.87, 4.67, 5.83], [5.21, 9.81, 6.25], [9.12, 3.88, 7.94], [4.59, 5.79, 6.13], [7.88, 2.78, 4.62], [10.43, 9.02, 1.96], [5.7, 8.87, 9.97], [7.24, 9.55, 8.04], [9.13, 6.42, 9.28], [9.54, 6.23, 1.28], [6.64, 1.34, 10.39], [6.77, 7.65, 2.5], [1.72, 8.34, 6.19], [3.63, 3.49, 0.93], [3.58, 2.8, 9.14], [7.94, 10.21, 5.45], [9.24, 5.15, 3.99], [8.24, 1.87, 7.0], [10.54, 10.4, 10.27], [9.99, 8.85, 7.03], [6.23, 6.05, 8.17], [4.39, 7.97, 8.02], [5.94, 1.44, 5.31], [2.44, 5.85, 1.48], [0.18, 3.78, 1.65], [6.24, 9.73, 3.82], [3.35, 7.84, 10.43], [6.82, 10.15, 1.45], [4.75, 0.14, 8.79], [0.27, 3.17, 4.77], [4.93, 6.41, 1.19], [6.74, 4.99, 2.75], [0.55, 4.71, 9.95], [7.14, 6.33, 0.28], [9.02, 3.22, 10.51], [3.69, 1.34, 6.61], [10.17, 0.83, 5.57], [0.62, 7.85, 10.51], [4.14, 6.7, 3.75], [3.87, 0.17, 4.23], [8.58, 8.5, 0.01], [1.97, 1.86, 2.73], [1.03, 5.28, 3.47], [8.56, 0.65, 9.11], [1.11, 10.35, 3.67], [3.74, 5.41, 9.6], [10.49, 8.18, 4.42]], "Si": [[0.77, 0.79, 9.45], [0.45, 9.26, 0.52], [0.67, 8.83, 3.26], [4.61, 0.54, 5.59], [6.2, 6.02, 6.56], [4.15, 3.92, 10.1], [6.43, 6.23, 1.8], [10.58, 3.42, 0.06], [0.13, 7.99, 6.0], [8.73, 6.89, 0.05], [3.72, 5.51, 4.71], [6.03, 9.09, 2.36]]}}, "density": {"method": "The volume that VASP's r²SCAN+rVV10 gave after the learned potential's quench.", "known_error": "It was 4% from the measured density (root mean square) in 45 oxide glasses and dense films.", "g_per_cm3": 5.52}, "thermal_conductivity": {"method": "Calculated by the harmonic theory of Allen and Feldman, in r²SCAN+rVV10 without spin, by our plane-wave PAW DFT code. That relaxed the cell's atoms again at its volume, to 0.003 eV/Å, and found its force constants by perturbation theory, at 500 eV and Γ. They were interpolated to 4×4×4 wavevectors, with the long-ranged forces of the Born charges. A mode's diffusivity sums its couplings to the others by the heat flux, and we gave that sum's delta function a Gaussian's standard deviation of 1.4 meV, which is four spacings of the lower half of the modes. The modes have Bose–Einstein statistics, and the structure is frozen at every temperature. Anharmonicity, the long free paths of sound waves, any electrons' heat and a film's interfaces are left out.", "known_error": "It usually reads low, and it failed its check on films. For about 55 bulk oxide glasses at room temperature, it gave a median 0.8 of the measured value, and 0.65 to 1.1 for eight in ten. About a quarter of those were measured as diffusivities, which we multiplied by our own heat capacities. For 19 oxide and nitride films the median was 0.8 too, but that range was 0.5 to 1.6, and it predicted the changes between one laboratory's films no better than assuming none. In–Zn and In–Ga–Zn oxides read 0.45 to 0.75, and no oxide of Hf or Zr could be checked. Other temperatures are nearly unchecked, and the cold values can be much lower still, as Si₃N₄'s was at 100 K.", "at_300_k_w_per_m_k": 0.721, "along_x_y_and_z_at_300_k_w_per_m_k": [0.644, 0.719, 0.799], "by_temperature_w_per_m_k": {"100 K": 0.331, "150 K": 0.47, "200 K": 0.578, "250 K": 0.659, "300 K": 0.721, "400 K": 0.804, "500 K": 0.854, "600 K": 0.886}}, "dielectric_response": {"method": "Perturbation theory in r²SCAN+rVV10 by our DFT code, on a shifted 2×2×2 mesh, with the ions' part from the harmonic modes at Γ. One soft mode can dominate that part in a cell.", "known_error": "These weren't themselves checked against measurements. In 356 oxide cells both constants were a median 2% above those of a method in VASP, whose static constant erred by about 25% against measured oxides. That one was 1.6 to 1.8 times too high for five of nine films with much La or Zr, and only 0.4 to 0.6 of the four highest measured constants, those of Nb₂O₅, SrTa₂O₆, LaLuO₃ and a bismuth borate.", "electronic_dielectric_constant": 3.19, "static_dielectric_constant": 9.94, "mean_born_charges_e": {"Al": 2.87, "Hf": 4.63, "O": -2.02, "Si": 3.44}}, "run_times": ["r²SCAN+rVV10 relaxation, perturbation theory with a field and Allen–Feldman sums in our DFT code (98 atoms): 656 s on 16 vCPUs (Intel Xeon)."]}